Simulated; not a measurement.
{"formula": "La5Ru3Al2", "space_group": "I2_13", "property": "plasma frequency and Fermi velocity", "method": {"name": "r²SCAN", "program": "The DFT code and BoltzTraP2 26.3.1", "known_error": "In our tests on 28 metals, its plasma frequencies missed the measured ones by 13% in the median and were mostly too high, most of all in the magnets Fe and FeSn, at 1.7 and 2.6 times the measured."}, "notes": ["BoltzTraP2 interpolated the bands from 76 irreducible k-points. The sums over the Fermi surface are at 300 K, without spin–orbit coupling. The plasma frequency is Drude's, unscreened. All electrons are taken to have one mean free path λ, which isn't calculated. Correlations that make electrons heavier are left out."], "structure": {"cell": {"a": 9.952}, "sites": [["La", "8a", 0.1049, 0.1049, 0.1049], ["La", "12b", 0.4405, 0, 0.25], ["Ru", "12b", 0.8655, 0, 0.25], ["Al", "8a", 0.2924, 0.2924, 0.2924]], "relaxed_in": "r²SCAN", "starting_structure": "a calculated one from the Materials Project"}, "values": {"plasma_frequency_eV": 1.99, "rms_fermi_velocity_1e5_m_per_s": 2.43, "resistivity_times_mean_free_path_1e-16_ohm_m2": 32.0}, "ground_state": {"method": "r²SCAN", "program": "dft", "energy_above_hull_meV_per_atom": 0, "magnetic_order": "none"}, "run_times": {"this_property": ["r²SCAN single point with band energies, 5 runs (20 atoms, 5×5×5 k-mesh): from 15 s (bands at 18 k-points) to 1.9 min (bands at 320 k-points) on 16 vCPUs (AMD EPYC), summing to 4.9 min.", "BoltzTraP2, band interpolation and Boltzmann transport, 3 runs (20 atoms): from 2 s (9 bands, 18 irreducible k-points) to 3 s (11 bands, 76 irreducible k-points) on 4 vCPUs (AMD EPYC), summing to 7 s.", "Together these used 78 vCPU-minutes."]}}